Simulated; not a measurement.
{"formula": "Ca5Pt", "space_group": "Pnma", "property": "relaxed structure and formation energy", "method": {"name": "r²SCAN", "program": "our DFT code", "known_error": "On alloys and other crystals with few anions or none in our tests, it missed measured formation enthalpies by 0.05 eV per atom and volumes by 1.5% on average. Its competing phases and elements may have used any of our builds. Put on one zero, their energies agreed within 0.13 meV per atom in nine of ten, but about one magnetic run in fifty ended in another state."}, "notes": ["A learned potential took the relaxation's first steps, and DFT finished it. No distortion of lower symmetry was looked for, except any that an order of spins or orbitals brings, so the crystal may be unstable against one.", "The values with spin–orbit coupling rest on a further run, with no atom moved. All the others leave it out. In our tests on six compounds, our DFT code and VASP differed by 0.01 eV per atom on average in the coupling's effect on the formation energy.", "The hull is built from a list of measured and predicted phases of these elements, in the same method. Most of those were relaxed by a learned potential and then loosely by DFT, which in a few left the potential's cell as it was.", "In our tests the cohesive energies of 22 transition metals missed by 0.4 eV per atom on average, and a compound carries its elements' errors in proportion.", "The states at the Fermi level are averaged over about 0.1 eV.", "A label such as Ca1 counts that element's sites, in the structure's order.", "The formation energy is relative to fcc Ca and fcc Pt.", "Our list of phases has no other structure of this formula, so none was compared."], "values": {"formation_energy_eV_per_atom": -0.432, "energy_above_hull_meV_per_atom": 0, "cohesive_energy_eV_per_atom": 3.12, "band_gap_eV": 0.0, "states_at_fermi_level_per_eV_per_atom": 0.77, "unenhanced_sommerfeld_coefficient_mJ_per_K2_per_mol_of_atoms": 1.81, "density_g_per_cm3": 3.13, "volume_Å3_per_atom": 34.96, "magnetic_order": "none", "formation_energy_with_spin_orbit_eV_per_atom": -0.417, "band_gap_with_spin_orbit_eV": 0.0, "states_at_fermi_level_with_spin_orbit_per_eV_per_atom": 0.78, "dimensions_of_bonding": 3, "is_polar": false, "nearest_neighbours_Å": {"Ca–Pt": 2.87}, "neighbours": {"Ca1": "2 Pt at 2.87 and 2.90 Å (144° apart) and 6 Ca (2 at 3.68, 2 at 3.71 and 2 at 3.82 Å)", "Ca2": "2 Pt at 2.99 and 3.01 Å (106° apart) and 11 Ca at 3.39 to 4.06 Å", "Ca3": "1 Pt at 3.29 Å and 12 Ca at 3.67 to 4.09 Å", "Pt": "8 Ca at 2.87 to 3.29 Å"}, "lowest_mixture_of_other_formulas": [{"formula": "Ca5Pt2", "space_group": "C2/c", "share_of_atoms": 0.583, "formation_energy_eV_per_atom": -0.738, "structure_is_from": "the Materials Project"}, {"formula": "Ca", "share_of_atoms": 0.417}], "energy_above_that_mixture_meV_per_atom": -2}, "structure": {"cell": {"a": 7.652, "b": 16.072, "c": 6.823}, "sites": [["Ca", "4c", 0.0943, 0.25, 0.157], ["Ca", "8d", 0.0353, 0.6445, 0.3229], ["Ca", "8d", 0.1906, 0.5629, 0.8517], ["Pt", "4c", 0.2616, 0.25, 0.5384]], "relaxed_in": "r²SCAN", "before_relaxation": {"source": "a guess, made by putting other elements into another crystal's structure, and relaxing or resizing it with learned potentials", "space_group": "Pnma", "cell": {"a": 7.646, "b": 16.132, "c": 6.851}, "sites": [["Ca", "4c", 0.0927, 0.25, 0.1595], ["Ca", "8d", 0.036, 0.645, 0.3218], ["Ca", "8d", 0.1924, 0.5623, 0.8523], ["Pt", "4c", 0.2611, 0.25, 0.539]]}}, "notes_on_the_results": {"notes": ["The relaxed crystal is itself among the listed phases, one built by analogy with a form of Ca₅Ir.", "No moments survive from a start with parallel spins. The first, coarse run had moments, which died in the relaxation."]}, "run_times": {"relaxation_and_ground_state": ["The learned potential PET-MAD, first guess at the structure, which DFT may not use (24 atoms): 14 s on 4 vCPUs (AMD EPYC).", "Our DFT code, r²SCAN single point (24 atoms, 12 k-points, spin-polarised): 97 s on 4 vCPUs (Intel Xeon).", "Our DFT code, r²SCAN single point, 3 runs (24 atoms): from 14 s (48 k-points, light settings) to 38 s (48 k-points, spin-polarised, light settings) on 16 vCPUs, summing to 68 s.", "Our DFT code, r²SCAN relaxation (24 atoms, 48 k-points, spin-polarised, 5 steps): 76 s on 16 vCPUs (AMD EPYC).", "Our DFT code, r²SCAN single point with band energies (24 atoms, 60 k-points, bands at 86 k-points): 45 s on 16 vCPUs (AMD EPYC).", "Our DFT code, r²SCAN single point with density of states (24 atoms, 30 k-points, 240-point k-mesh for the density of states): 23 s on 16 vCPUs (AMD EPYC).", "Our DFT code, r²SCAN+SOC single point with density of states (24 atoms, 30 k-points, 240-point k-mesh for the density of states): 92 s on 16 vCPUs (AMD EPYC).", "Together these used 88 vCPU-minutes."]}}